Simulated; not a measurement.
{"formula": "KNbH2Cl8", "space_group": "P-1", "property": "Bader charges", "method": {"name": "r²SCAN+rVV10, with Bader's analysis of the density", "program": "our DFT code", "known_error": "In our tests on over 100 crystals, our DFT code's and VASP's mean charges of an element differed by 0.01 e in the median, and by about 0.3 e at most, in perchlorates, where our DFT code's match a calculation with all the electrons."}, "notes": ["Sites are numbered by element in the order of the structure's list, and are given only where an element's atoms differ by 0.05 e or more.", "A Bader charge is not an oxidation state: in a salt it's usually smaller, and in an alloy it also counts how the atoms share the space.", "Our own script averages the atoms' charges, and gives any maximum of the density on a bond between two like atoms of a non-metal or metalloid to those atoms.", "The remaining notes are on the crystal's structure and ground state.", "The gap of a halide in r²SCAN+rVV10 is typically 25 to 35% too narrow, by our tests."], "caution": "The crystal's structure or ground state is in some doubt; see the notes after the results.", "values": {"mean_charges_e": {"K": 0.88, "Nb": 2.47, "H": 0.36, "Cl": -0.51}, "charges_of_unlike_sites_e": {"Cl1": -0.38, "Cl2": -0.54, "Cl3": -0.56, "Cl4": -0.57}, "mean_basin_volumes_Å3": {"K": 21.2, "Nb": 10.7, "H": 3.8, "Cl": 30.8}}, "structure": {"cell": {"a": 6.384, "b": 6.96, "c": 6.593, "alpha": 91.58, "beta": 94.8, "gamma": 99.74}, "sites": [["K", "1a", 0, 0, 0], ["Nb", "1e", 0.5, 0.5, 0], ["H", "2i", 0.3633, 0.8156, 0.6257], ["Cl", "2i", 0.1912, 0.8892, 0.5829], ["Cl", "2i", 0.1689, 0.4145, 0.8066], ["Cl", "2i", 0.3958, 0.7866, 0.1242], ["Cl", "2i", 0.3566, 0.3266, 0.2798]], "relaxed_in": "r²SCAN+rVV10", "starting_structure": "a calculated one from the Alexandria database"}, "ground_state": {"method": "r²SCAN+rVV10", "program": "our DFT code", "energy_above_hull_meV_per_atom": 8, "magnetic_order": "none"}, "notes_on_the_results": {"notes": ["The remaining notes are on the crystal's structure and ground state.", "The crystal's relaxation moved far from the starting structure."]}, "run_times": {"this_property": ["Our DFT code, r²SCAN+rVV10 single point with Bader charges (12 atoms, 144 k-points): 17 s on 16 vCPUs (Intel Xeon)."]}}